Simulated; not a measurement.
{"material": "amorphous Hf₅₅Zr₂₆Ti₁₉ oxide", "nominal_atomic_percent": {"Hf": 18.33, "O": 66.67, "Ti": 6.33, "Zr": 8.67}, "how_its_cells_were_made": "The learned potential PET-MAD-S 1.6 cooled 6 melts of about 100 atoms (starting temperature 4200 to 4500 K) at 92 to 300 K/ps, with its pressure corrected to DFT's, to 45% of their starting temperature, and then to 300 K in a few ps. VASP, in r²SCAN+rVV10 without spin, then relaxed each glass's atoms and volume at 0 K. Springs kept the hot anions from pairing. So fast a quench leaves more disorder than a real glass has, and the composition may really crystallise or unmix.", "cell": "Number 2 of 6. One cell's values scatter about the glass's.", "atoms_in_the_cell": {"Hf": 18, "O": 66, "Ti": 7, "Zr": 8}, "structure": {"method": "A learned potential's quench, last relaxed in r²SCAN+rVV10 by our DFT code.", "cubic_cell_side_angstrom": 10.64, "positions_angstrom": {"Hf": [[4.54, 6.72, 7.24], [5.26, 1.12, 6.6], [5.48, 3.76, 4.54], [8.41, 5.86, 6.66], [7.13, 9.84, 1.13], [7.96, 2.7, 6.65], [4.07, 9.31, 4.38], [8.14, 0.03, 8.68], [1.24, 5.19, 8.3], [1.62, 10.37, 6.4], [8.69, 8.03, 3.67], [2.66, 0.65, 1.22], [5.02, 3.48, 9.09], [3.12, 4.35, 1.89], [4.62, 10.1, 9.46], [6.77, 8.83, 6.33], [5.19, 6.8, 10.34], [8.87, 3.47, 9.72]], "O": [[0.49, 8.83, 10.63], [6.51, 5.94, 0.96], [2.59, 10.55, 8.07], [1.95, 7.93, 1.92], [5.87, 10.23, 4.92], [1.94, 2.56, 1.65], [2.49, 6.34, 6.91], [4.35, 2.71, 2.93], [10.06, 3.46, 3.18], [3.04, 9.56, 0.1], [8.8, 7.05, 9.98], [6.77, 3.09, 10.3], [0.06, 8.64, 3.92], [1.32, 1.03, 4.57], [4.08, 7.89, 8.94], [4.46, 5.22, 3.3], [4.45, 1.07, 0.44], [3.55, 0.41, 5.61], [4.68, 5.19, 5.91], [9.35, 4.08, 5.66], [8.78, 1.95, 8.38], [3.54, 6.38, 0.66], [4.25, 1.62, 8.46], [6.55, 0.26, 9.91], [8.2, 5.88, 3.04], [6.07, 2.94, 7.4], [8.22, 4.4, 8.03], [6.72, 6.91, 7.13], [3.95, 2.78, 5.53], [10.22, 10.39, 8.86], [6.95, 3.51, 2.9], [9.76, 7.45, 1.86], [2.94, 3.88, 8.64], [8.57, 9.97, 2.76], [9.24, 4.63, 0.75], [6.57, 0.77, 2.3], [6.85, 7.53, 4.54], [9.44, 6.81, 5.19], [2.27, 8.85, 5.13], [10.25, 6.33, 7.57], [8.31, 8.83, 7.91], [0.52, 8.78, 7.04], [4.73, 8.14, 5.92], [5.24, 5.47, 8.82], [1.75, 6.14, 4.3], [1.52, 1.15, 10.16], [9.1, 1.69, 5.09], [1.33, 6.86, 9.45], [7.16, 4.7, 5.24], [2.01, 3.42, 4.04], [0.71, 10.61, 1.71], [7.35, 7.97, 1.96], [1.22, 4.1, 6.48], [0.83, 1.59, 6.94], [4.69, 8.21, 2.86], [8.37, 9.43, 5.21], [5.7, 8.73, 0.06], [4.38, 3.76, 0.47], [6.48, 2.08, 5.08], [0.24, 3.74, 9.2], [5.47, 9.93, 7.63], [1.26, 4.93, 1.39], [9.83, 2.08, 0.42], [7.35, 0.62, 6.83], [8.76, 10.14, 0.09], [3.39, 0.2, 3.06]], "Ti": [[3.01, 1.71, 4.19], [0.42, 8.76, 2.1], [8.41, 4.29, 3.77], [10.49, 0.3, 0.01], [8.47, 6.4, 0.94], [2.28, 7.85, 0.1], [0.18, 3.52, 1.48]], "Zr": [[2.74, 4.86, 5.37], [2.08, 1.96, 8.48], [5.82, 2.41, 1.38], [5.93, 6.74, 2.95], [7.72, 0.44, 4.24], [10.21, 8.19, 8.83], [0.29, 2.75, 5.16], [0.77, 7.41, 5.49]]}}, "density": {"method": "The volume that VASP's r²SCAN+rVV10 gave after the learned potential's quench.", "known_error": "It was 4% from the measured density (root mean square) in 45 oxide glasses and dense films.", "g_per_cm3": 7.35}, "thermal_conductivity": {"method": "Calculated by the harmonic theory of Allen and Feldman, in r²SCAN+rVV10 without spin, by our plane-wave PAW DFT code. That relaxed the cell's atoms again at its volume, to 0.003 eV/Å, and found its force constants by perturbation theory, at 500 eV and Γ. They were interpolated to 4×4×4 wavevectors, with the long-ranged forces of the Born charges. A mode's diffusivity sums its couplings to the others by the heat flux, and we gave that sum's delta function a Gaussian's standard deviation of 1.2 meV, which is four spacings of the lower half of the modes. The modes have Bose–Einstein statistics, and the structure is frozen at every temperature. Anharmonicity, the long free paths of sound waves, any electrons' heat and a film's interfaces are left out.", "known_error": "It usually reads low, and it failed its check on films. For about 55 bulk oxide glasses at room temperature, it gave a median 0.8 of the measured value, and 0.65 to 1.1 for eight in ten. About a quarter of those were measured as diffusivities, which we multiplied by our own heat capacities. For 19 oxide and nitride films the median was 0.8 too, but that range was 0.5 to 1.6, and it predicted the changes between one laboratory's films no better than assuming none. In–Zn and In–Ga–Zn oxides read 0.45 to 0.75, and no oxide of Hf or Zr could be checked. Other temperatures are nearly unchecked, and the cold values can be much lower still, as Si₃N₄'s was at 100 K.", "at_300_k_w_per_m_k": 0.894, "along_x_y_and_z_at_300_k_w_per_m_k": [0.943, 0.875, 0.862], "by_temperature_w_per_m_k": {"100 K": 0.421, "150 K": 0.597, "200 K": 0.729, "250 K": 0.825, "300 K": 0.894, "400 K": 0.979, "500 K": 1.03, "600 K": 1.06}}, "dielectric_response": {"method": "Perturbation theory in r²SCAN+rVV10 by our DFT code, on a shifted 2×2×2 mesh, with the ions' part from the harmonic modes at Γ. One soft mode can dominate that part in a cell.", "known_error": "These weren't themselves checked against measurements. In 356 oxide cells both constants were a median 2% above those of a method in VASP, whose static constant erred by about 25% against measured oxides. That one was 1.6 to 1.8 times too high for five of nine films with much La or Zr, and only 0.4 to 0.6 of the four highest measured constants, those of Nb₂O₅, SrTa₂O₆, LaLuO₃ and a bismuth borate.", "electronic_dielectric_constant": 4.65, "static_dielectric_constant": 22.6, "mean_born_charges_e": {"Hf": 5.08, "O": -2.52, "Ti": 4.84, "Zr": 5.12}}, "notes_on_the_results": {"remarks": ["1 of the 6 melts showed Bragg peaks at first, and ended amorphous only when cooled again, faster."]}, "run_times": ["r²SCAN+rVV10 relaxation, perturbation theory with a field and Allen–Feldman sums in our DFT code (99 atoms): 820 s on 16 vCPUs (AMD EPYC)."]}